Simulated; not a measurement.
{"formula": "HfTiAu4", "space_group": "P4/mmm", "property": "relaxed structure and formation energy", "method": {"name": "r²SCAN", "program": "our DFT code", "known_error": "On alloys and other crystals with few anions or none in our tests, it missed measured formation enthalpies by 0.05 eV per atom and volumes by 1.5% on average. Its competing phases and elements may have used any of our builds. Put on one zero, their energies agreed within 0.13 meV per atom in nine of ten, but about one magnetic run in fifty ended in another state."}, "notes": ["A learned potential took the relaxation's first steps, and DFT finished it. No distortion of lower symmetry was looked for, except any that an order of spins or orbitals brings, so the crystal may be unstable against one.", "The values with spin–orbit coupling rest on a further run, with no atom moved and the spins started along c. All the others leave it out. In our tests on six compounds, our DFT code and VASP differed by 0.01 eV per atom on average in the coupling's effect on the formation energy.", "The hull is built from a list of measured and predicted phases of these elements, in the same method. Most of those were relaxed by a learned potential and then loosely by DFT, which in a few left the potential's cell as it was.", "In our tests the cohesive energies of 22 transition metals missed by 0.4 eV per atom on average, and a compound carries its elements' errors in proportion.", "The states at the Fermi level are averaged over about 0.1 eV.", "A label such as Au1 counts that element's sites, in the structure's order.", "The formation energy is relative to hcp Hf, ω-Ti (lower in r²SCAN than its usual form) and fcc Au.", "Our list of phases has no other structure of this formula, so none was compared.", "r²SCAN can give a metal moments that are too large, or that the real one lacks, and can choose the wrong order."], "caution": "Some of these results are doubtful; see the notes after them.", "values": {"formation_energy_eV_per_atom": -0.539, "energy_above_hull_meV_per_atom": 4, "cohesive_energy_eV_per_atom": 4.66, "band_gap_eV": 0.0, "states_at_fermi_level_per_eV_per_atom": 0.41, "unenhanced_sommerfeld_coefficient_mJ_per_K2_per_mol_of_atoms": 0.98, "density_g_per_cm3": 15.89, "volume_Å3_per_atom": 17.67, "magnetic_order": "ferromagnetic", "kind_of_order_is_decided_in_this_method": false, "net_moment_μB_per_formula_unit": 0.63, "formation_energy_with_spin_orbit_eV_per_atom": -0.574, "band_gap_with_spin_orbit_eV": 0.0, "states_at_fermi_level_with_spin_orbit_per_eV_per_atom": 0.39, "dimensions_of_bonding": 3, "is_polar": false, "nearest_neighbours_Å": {"Au–Au": 2.8, "Ti–Au": 2.85, "Hf–Au": 2.88}, "neighbours": {"Hf": "10 Au (8 at 2.88 and 2 at 2.91 Å) and 4 Hf at 3.51 Å", "Ti": "10 Au at 2.85 Å", "Au1": "5 Au (1 at 2.80 and 4 at 2.87 Å), 4 Ti at 2.85 Å and 1 Hf at 2.91 Å", "Au2": "1 Ti at 2.85 Å, 5 Au (4 at 2.87 and 1 at 2.93 Å) and 4 Hf at 2.88 Å"}, "shortest_distances_of_other_pairs_Å": {"Ti–Ti": 3.51}, "lowest_mixture_of_other_formulas": [{"formula": "HfAu2", "space_group": "I4/mmm", "share_of_atoms": 0.5, "formation_energy_eV_per_atom": -0.596, "structure_is_from": "the Materials Project"}, {"formula": "TiAu2", "space_group": "Cmcm", "share_of_atoms": 0.5, "formation_energy_eV_per_atom": -0.489, "structure_is_from": "our own calculations"}], "energy_above_that_mixture_meV_per_atom": 4}, "structure": {"cell": {"a": 3.506, "c": 8.623}, "sites": [["Hf", "1a", 0, 0, 0], ["Ti", "1d", 0.5, 0.5, 0.5], ["Au", "2g", 0, 0, 0.3377], ["Au", "2h", 0.5, 0.5, 0.1698]], "relaxed_in": "r²SCAN", "before_relaxation": {"source": "a calculated one from the Alexandria database", "space_group": "P4/mmm", "cell": {"a": 3.53, "c": 8.694}, "sites": [["Hf", "1a", 0, 0, 0], ["Ti", "1d", 0.5, 0.5, 0.5], ["Au", "2g", 0, 0, 0.338], ["Au", "2h", 0.5, 0.5, 0.1698]]}}, "notes_on_the_results": {"notes": ["The magnetic order is undecided, since the lowest states are too close to rank with confidence."]}, "run_times": {"relaxation_and_ground_state": ["The learned potential PET-MAD, first guess at the structure, which DFT may not use (6 atoms): 11 s on 4 vCPUs (AMD EPYC).", "Our DFT code, r²SCAN single point, 11 runs: from 7 s (6 atoms, 384 k-points, light settings) to 38 s (12 atoms, 243 k-points, spin-polarised, light settings) on 4 vCPUs (AMD EPYC), summing to 3.6 min.", "Our DFT code, r²SCAN single point, 5 runs (spin-polarised): from 14 s (12 atoms, 256 k-points, light settings) to 37 s (24 atoms, 128 k-points, light settings) on 16 vCPUs (AMD EPYC), summing to 2.0 min.", "Our DFT code, r²SCAN relaxation (6 atoms, 384 k-points, spin-polarised, 4 steps): 11 s on 16 vCPUs (AMD EPYC).", "Our DFT code, r²SCAN single point with band energies (6 atoms, 784 k-points, bands at 205 k-points, spin-polarised): 13 s on 16 vCPUs (AMD EPYC).", "Our DFT code, r²SCAN single point with density of states (6 atoms, 216 k-points, 1,728-point k-mesh for the density of states, spin-polarised): 34 s on 4 vCPUs (AMD EPYC).", "Our DFT code, r²SCAN+SOC single point with density of states (6 atoms, 216 k-points, 1,728-point k-mesh for the density of states): 21 s on 16 vCPUs (AMD EPYC).", "Together these used 62 vCPU-minutes."]}}